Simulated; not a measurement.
{"formula": "Na2In2GeSe6", "space_group": "Cc", "property": "the gap's shift by zero-point motion and by warming, and its slope", "method": {"name": "the gap with temperature, starting from the crystal as relaxed in r²SCAN+rVV10", "program": "VASP 6.6.1; our DFT code; the learned potential PET-OMAD; the learned potential PET-MAD", "settings": {"functional": "r2SCAN"}, "run_in": "r²SCAN", "by_quantity": ["band gap: r²SCAN+rVV10's gap plus its shift to 300 K, by r²SCAN's harmonic phonons, and in part a learned potential's expansion of a structure that it relaxed and DFT didn't", "slope of the gap with temperature, zero-point shift of the gap: r²SCAN's harmonic phonons, and in part a learned potential's expansion of a structure that it relaxed and DFT didn't"], "in_general": "Second-order perturbation theory (Allen, Heine and Cardona, non-adiabatic) shifts the ground state's band edges by PBEsol's or r²SCAN's harmonic phonons, corrected for long polar waves. Thermal expansion comes from a learned potential, which relaxes the crystal itself, and its effect from the ground state's method. Anharmonicity, spin–orbit coupling and excitons are omitted. PBE's zero-point shifts mostly lie within 25% of measured ones (Miglio and others, 2020), and slopes are usually too gentle. A run that names no functional takes r²SCAN where the tool allows that for the crystal, and otherwise PBEsol. In our tests on 15 crystals, r²SCAN's zero-point shifts were 40% over measured ones at the median. PBEsol's shifts are ABINIT's or Quantum ESPRESSO 7.5's, with our own pseudopotentials. r²SCAN's are VASP's, from displaced supercells. Our scripts join the sums and work out α, the expansion, supercells' force constants and, outside ABINIT, the longest waves."}, "caution": "Some of these results are doubtful; see the notes after them.", "values": {"zero-point_shift_of_the_gap_with_r²SCAN's_phonons_in_meV": -147, "shift_of_the_gap_at_300_K_from_the_static_crystal's_with_r²SCAN's_phonons_in_meV": -302, "change_of_the_gap_with_temperature_near_300_K_with_r²SCAN's_phonons_in_meV/K": -0.737, "change_of_the_gap_with_temperature_near_300_K_at_a_fixed_lattice_with_r²SCAN's_phonons_in_meV/K": -0.813, "zero-point_shift_of_the_gap_at_a_fixed_lattice_with_r²SCAN's_phonons_in_meV": -151, "shift_of_the_gap_at_300_K_at_a_fixed_lattice_with_r²SCAN's_phonons_in_meV": -336, "band_gap_at_300_K_with_r²SCAN's_phonons_in_eV": 1.52, "Fröhlich_coupling_α_of_the_more_strongly_coupled_carrier_with_r²SCAN's_phonons": 2.6}, "structure": {"cell": {"a": 12.725, "b": 8.096, "c": 12.822, "beta": 108.9}, "sites": [["Na", "4a", 0, 0.0763, 0], ["Na", "4a", 0.2184, 0.3052, 0.67], ["In", "4a", 0.0364, 0.4209, 0.3135], ["In", "4a", 0.3513, 0.0644, 0.0087], ["Ge", "4a", 0.2903, 0.226, 0.2551], ["Se", "4a", 0.0185, 0.2758, 0.4854], ["Se", "4a", 0.2103, 0.0038, 0.8112], ["Se", "4a", 0.213, 0.2578, 0.0636], ["Se", "4a", 0.25, 0.4603, 0.3461], ["Se", "4a", 0.4143, 0.2005, 0.6268], ["Se", "4a", 0.4847, 0.235, 0.2999]], "relaxed_in": "r²SCAN+rVV10", "starting_structure": "a measured one from the Crystallography Open Database"}, "notes_on_the_results": {"notes": ["The gap with temperature, by the non-adiabatic theory of Allen, Heine and Cardona in VASP, with r²SCAN's electrons and harmonic phonons in the ground state's own cell. Between the ground state's band edges this calculation has a gap of 1.84 eV.", "At a fixed lattice, zero-point motion moves the valence edge (at a point near k = (0, 0.17, 0)) by +97 meV and the conduction edge (at Γ) by −54, and so the gap by −151. At 300 K these are +213, −124 and −336 meV.", "For comparison, the long-range field of polar phonons alone would bind a hole by 52 meV (α = 2.6, with ⟨√m⟩² = 1.4 electron masses), and an electron by 25 meV (α = 1.2, with ⟨√m⟩² = 0.33 electron masses). That is Fröhlich's αħω, with ε∞ = 5.3, ε₀ = 9.0 and a mean polar phonon of 20 meV. The Born charges and ε∞ are by perturbation theory in our DFT code, with r²SCAN.", "The phonons' mean energy is 18 meV. The atoms' root mean square displacements along one axis at 0 and 300 K are, in pm: Na 8.3 and 21.9; Ge 4.3 and 12.1; Se 5.0 and 15.2; In 4.5 and 14.4.", "The thermal expansion is by the quasi-harmonic approximation to first order, in the learned potential PET-OMAD, on a structure that the potential relaxed and DFT didn't. Put on the ground state's own cell, it changes the volume by +0.61% at 0 K and +2.00% at 300 K, by which temperature it has changed a by −1.39%, b by +3.04% and c by +0.33%. In r²SCAN+rVV10 that moves the gap by +5 and +34 meV, with a slope of +0.076 meV/K near 300 K. A second learned potential, PET-MAD, gives its own expansion, likewise of a structure that it relaxed, by which the gap in r²SCAN+rVV10 moves by +8 and +27 meV, with a slope of +0.074 meV/K. Such potentials' expansions are typically 10 to 20% off measurement, and they often err on which axis expands more.", "In all, the gap lies −147 meV from the static crystal's at 0 K, and −302 meV at 300 K. Near 300 K it changes by −0.737 meV/K: −0.813 by vibrations and +0.076 by expansion. With r²SCAN+rVV10's static gap of 1.82 eV, that leaves 1.52 eV at 300 K.", "The phonons were calculated in one supercell, of 66 atoms and with one wave vector for its electrons, and interpolated to a mesh of 10×10×6, with a correction for longer polar waves. Halving that mesh moves the shifts at 0 and 300 K by 32 and 15 meV, and the slope by 0.08 meV/K. Another valley lies close to the valence edge, and may shift differently. The sum's broadening, of 20 meV, makes the polar phonons' part of the slope a tenth or two too steep. The interpolation has the atoms' dipoles but not their quadrupoles, which overstates the piezoelectric coupling to sound, and can steepen the gap's fall by a few hundredths of a meV/K. The valence edge's shift was taken 0.11 Å⁻¹ from it, at the nearest point that the sums' meshes hold, which makes it less sure. Na moves so far that anharmonicity, which is left out, probably matters at 300 K."], "on_the_method": {"caveats": ["Na moves so far that anharmonicity, which is left out, probably matters at 300 K.", "A second learned potential, PET-MAD, gives its own expansion, likewise of a structure that it relaxed, by which the gap in r²SCAN+rVV10 moves by +8 and +27 meV, with a slope of +0.074 meV/K. Such potentials' expansions are typically 10 to 20% off measurement, and they often err on which axis expands more."]}}, "run_times": {"this_calculation": ["Our DFT code, r²SCAN single point (22 atoms, 30 k-points): 38 s on 4 vCPUs (AMD EPYC).", "Our DFT code, r²SCAN DFPT permittivity and Born charges with their ground state (22 atoms, 30 k-points, 75-point k-mesh for the density and further k-points of its own for the field's response): 3.0 min on 16 vCPUs (AMD EPYC).", "The learned potential PET-OMAD, relaxation, and quasi-harmonic phonons in supercells (22-atom unit cell): 2.2 min on 16 vCPUs (AMD EPYC).", "Our DFT code, r²SCAN+rVV10 single point, 7 runs (22 atoms, 64 k-points): 15 to 31 s each on 16 vCPUs (AMD EPYC), summing to 2.5 min.", "Our DFT code, r²SCAN+rVV10 single point with band energies, 10 runs (22 atoms, 18 k-points): from 9 s (bands at 5 k-points) to 60 s (bands at 28 k-points) on 16 vCPUs, summing to 3.2 min.", "Our DFT code, r²SCAN+rVV10 single point with band energies (22 atoms, 18 k-points, bands at 1 k-point): 21 s on 4 vCPUs (AMD EPYC).", "The learned potential PET-MAD, relaxation, and quasi-harmonic phonons in supercells (22-atom unit cell): 2.9 min on 16 vCPUs (AMD EPYC)."]}}